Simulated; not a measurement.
{"formula": "In2Se5", "space_group": "Cc", "property": "band gap under pressure", "method": {"name": "r²SCAN+rVV10, from cells of slightly less and more volume with the shape and atoms relaxed, at 0 K", "program": "dft", "known_error": "In our tests of r²SCAN on nine mostly stiff crystals without moments, the gap's dE/d ln V was on average 1.0 eV from the measured one and its dE/dP 7 meV per GPa, though a soft crystal's error per GPa can be many times that."}, "notes": ["Its molecules, chains or layers are only weakly bound to one another, so the modulus, and any slope per GPa, is rough.", "The remaining notes are on the crystal's structure and ground state.", "The gap in r²SCAN+rVV10 is typically 20 to 30% too narrow, by our tests."], "caution": "Some of these results are doubtful; see the notes after them.", "structure": {"cell": {"a": 4.091, "b": 15.516, "c": 12.247, "beta": 93.76}, "sites": [["In", "4a", 0, -0.0025, 0], ["In", "4a", 0.0418, 0.3797, 0.1914], ["Se", "4a", 0.0438, 0.0156, 0.7234], ["Se", "4a", 0.0786, 0.311, 0.6002], ["Se", "4a", 0.405, 0.3442, 0.4496], ["Se", "4a", 0.4629, 0.2765, 0.7476], ["Se", "4a", 0.4907, 0.1058, 0.4704]], "relaxed_in": "r²SCAN+rVV10", "starting_structure": "a guess, made by putting other elements into another crystal's structure, and relaxing or resizing it with learned potentials"}, "values": {"gap_slope_with_pressure_meV_per_GPa": 15.6, "gap_slope_with_log_volume_eV": -0.32, "least_direct_gap_slope_with_log_volume_eV": 0.18, "hydrostatic_bulk_modulus_GPa": 20.4}, "ground_state": {"method": "r²SCAN+rVV10", "program": "dft", "energy_above_hull_meV_per_atom": 19, "band_gap_eV": 1.41, "magnetic_order": "none"}, "notes_on_the_results": {"notes": ["With 2% less and more volume (steps of 0.02 in ln V), and the shape and atoms relaxed, the pressure changes by +0.44 and −0.37 GPa, which is a bulk modulus of 20.4 GPa. Each 1% of volume changes a by 0.21%, b by 0.32% and c by 0.49%, and the angles too.", "The r²SCAN+rVV10 gap changes by +6 meV when squeezed and by −6 meV when stretched, so dE/d ln V is −0.32 eV and dE/dP is 15.6 meV per GPa.", "The least direct gap changes by −2 meV when squeezed and by +5 meV when stretched, so its dE/d ln V is 0.18 eV and its dE/dP is −9.0 meV per GPa. The two sides differ, so that slope is rough.", "A slope of under 1 eV in the volume is within the method's error, so even its sign is unsure.", "The remaining notes are on the crystal's structure and ground state.", "An estimate puts this formula's other structure higher. It rests on a stored DFT result in the DFT code's r²SCAN, shifted by a fit to the scale of the DFT code's r²SCAN+rVV10. Only the shift depends on a structure that a learned potential relaxed."]}, "run_times": {"this_property": ["r²SCAN+rVV10 relaxation in a fixed cell, 9 runs (14 atoms, 108 k-points): from 32 s (3 steps) to 85 s (4 steps) on 16 vCPUs (AMD EPYC), summing to 8.6 min.", "r²SCAN+rVV10 single point with band energies, 3 runs (14 atoms, 24 k-points): from 14 s (bands at 40 k-points) to 19 s (bands at 65 k-points) on 16 vCPUs (AMD EPYC), summing to 48 s.", "Together these used 2.5 vCPU-hours."]}}